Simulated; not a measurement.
{"formula": "RbCrVI6", "space_group": "P312", "property": "effective masses", "method": {"name": "r²SCAN+U+rVV10 without spin–orbit coupling or phonons, as the bare bands' conductivity masses, averaged over each edge's carriers at 300 K", "program": "The DFT code and BoltzTraP2 26.3.1"}, "notes": ["A carrier's mass is the harmonic mean over directions.", "The distance to the next band is the least at one k-point, among the states within 0.1 eV of the edge.", "A density-of-states mass is that of one band with both spins which would hold as many carriers.", "Spin–orbit coupling on its heavy atoms can change the masses markedly.", "The moments are held in their order, which a real crystal may have lost at 300 K. Another order, even of nearly the same energy, can halve or double a heavy mass.", "These masses can depend strongly on the U, and with the same U two codes differed by a quarter in one of our tests. Real carriers in such a crystal may hop as small polarons, which are left out.", "Coordinates of k are in the reciprocal axes of the conventional cell.", "The remaining notes are on the crystal's structure and ground state.", "In our tests on five chlorides and bromides, the gap in r²SCAN with a U was up to 1.5 eV too narrow.", "r²SCAN+U+rVV10 can choose the wrong magnetic order, or give one to a crystal that really has none."], "caution": "Some of these results are doubtful; see the notes after them.", "values": {"electron_mass_mₑ": 6.9, "electron_masses_by_direction_mₑ": {"in the ab plane": 8.3, "along c": 5.2}, "electron_density_of_states_mass_mₑ": 8.6, "effective_density_of_conduction_states_at_300_K_per_cm3": 6.3e+20, "conduction_bottom_at": "L", "distance_to_the_next_conduction_band_of_its_spin_eV": 0.01, "distance_to_the_conduction_bottom_of_the_other_spin_eV": 1.87, "hole_mass_mₑ": 14, "hole_masses_by_direction_mₑ": {"in the ab plane": 18, "along c": 9.5}, "hole_density_of_states_mass_mₑ": 8.2, "effective_density_of_valence_states_at_300_K_per_cm3": 5.9e+20, "valence_top_at": "M", "distance_to_the_next_valence_band_of_its_spin_eV": 0.03, "distance_to_the_valence_top_of_the_other_spin_eV": 0.74}, "structure": {"cell": {"a": 7.204, "c": 8.077}, "sites": [["Rb", "1a", 0, 0, 0], ["Cr", "1d", "1/3", "2/3", 0.5], ["V", "1f", "2/3", "1/3", 0.5], ["I", "6l", 0.0086, 0.3668, 0.6968]], "relaxed_in": "r²SCAN+U+rVV10 (U = 1 eV on Cr and 1 eV on V)", "starting_structure": "a calculated one from the Alexandria database"}, "ground_state": {"method": "r²SCAN+U+rVV10", "program": "dft", "energy_above_hull_meV_per_atom": 46, "magnetic_order": "ferromagnetic", "kind_of_order_is_decided_in_this_method": false}, "notes_on_the_results": {"notes": ["HSE06 puts the conduction bottom near k = (0.47, −0.23, 0.4), so the electrons' masses may differ from these.", "HSE06 puts the valence top at K, so the holes' masses may differ from these.", "The gap of these bands, 0.85 eV, is well under HSE06's, 1.61, but HSE06 can overstate the gaps of such compounds, so either may be the nearer.", "The remaining notes are on the crystal's structure and ground state.", "The magnetic order is undecided, since the lowest states are too close to rank with confidence.", "The gap depends on the order: in r²SCAN+U+rVV10 and on the same k-points, another state, with opposed spins and no net moment, has a gap that is 0.06 eV wider."], "on_the_method": {"known_error": "We have no test on magnets or on bands as narrow as its electrons' and holes', whose masses depend strongly on the functional and the U, and whose real carriers often hop as small polarons."}}, "run_times": {"this_property": ["r²SCAN+U+rVV10 single point with band energies, 5 runs (9 atoms, 150 k-points, spin-polarised): from 24 s (bands at 27 k-points) to 3.0 min (bands at 320 k-points) on 16 vCPUs (Intel Xeon), summing to 6.4 min.", "BoltzTraP2, band interpolation and Boltzmann transport (9 atoms, 5 bands, 158 irreducible k-points): 4 s on 4 vCPUs (AMD EPYC).", "Together these used 1.7 vCPU-hours."]}}